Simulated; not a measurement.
{"material": "amorphous SiO₂/largely crystalline HfO₂ with an oxide layer of 50% Yb and 50% Zr, at 3.6×10¹⁴ cations/cm²", "family": "thinner and thicker dipole layers between amorphous silica and largely crystalline hafnia", "design": {"dopant": "Zr", "codopant": "Yb", "share": 50, "cations": 4}, "added_cations_1e14_per_cm2": {"Yb": 1.81, "Zr": 1.81}, "method": "Learned potentials made this structure. NEP89 quenched the two films, and PET-MAD relaxed them, and then, with every mass set to 25 u, melted the middle of the stack at 5000 K, held it at 3200 K for 4.5 ps, cooled it to 1400 K in 9 ps and then to 100 K, and relaxed it. r²SCAN in VASP at 420 eV (PAW, Γ point, dipole correction) then relaxed it for up to 12 steps, towards 0.12 eV/Å. Atoms tagged 0 stayed where the potentials put them, and those tagged 2 moved as one body. A threshold shift is the vacuum step of a blank, which is the same stack with a layer of HfO₂, less this stack's. The learned potential is poor for open 4f shells, so it melted Lu in place of Yb, and only the DFT relaxation tells the two apart. There Yb is trivalent, with its 4f electrons held in the core, so their levels are left out of the gap. Our DFT code has no PAW file of Eu, Gd or Yb with 4f in the core, so VASP calculated these cells. The undoped ones are our DFT code's. The blank's layer has as many cations as this one. What HSE06 adds to the blank is taken from a blank with eight. No cell was tested for whether bonds still join the silica to the hafnia.", "check_against_measurements": "At this dose the method failed its check. With La, Al and Y, mean shifts from the blank were 0.165 V off, where predicting no shift gives 0.166, though the three came out in the measured order. From the stack with no layer, which wasn't the check's zero, they were 0.05 V off. The measured values were interpolated or scaled from other doses, and the other elements and quantities are unchecked at this one. No measured shift was compared for Yb. No measured shift was compared for Zr.", "limits": "There is no silicon channel, gate metal or fixed charge, and the layer was put at the interface by hand. The potentials have no explicit long-range electrostatics. PET-MAD's energies favour large dipoles more than r²SCAN's do, so it probably exaggerates differences between layers. The slab's free faces can set its gap. The melt's height is fixed by an assumed volume for each oxide, which the added thickness mostly repeats.", "note": "This is one small glass. Its step scatters from glass to glass by 0.6 to 1.2 V, depending on the layer, so only the mean of many is a prediction. A state's shares are of its weight inside VASP's PAW spheres, and another division would give other shares.", "zero_of_the_shifts": "The blank only adds HfO₂ to HfO₂, which should shift nothing, yet its vacuum step lies 0.21 ± 0.05 V from that of the stack with no layer, for an unknown cause. So the zero of these shifts is unsure by about that much, and those from the blank were mostly more negative than the measured ones. This layer's mean shift is negative from the blank and positive from the stack with no layer, so the calculation doesn't show which way it moves a threshold.", "threshold_shift_of_all_cells_V": {"mean": -0.121, "standard_error": 0.069, "cells": 128, "mean_from_the_stack_with_no_layer": 0.092}, "r2SCAN": {"vacuum_step_hafnia_less_silica_eV": -1.665, "slab_gap_eV": 4.14, "highest_filled_state_shares": {"O": 0.97, "Si": 0.01, "Hf": 0.01, "Zr": 0.0, "Yb": 0.01}, "lowest_empty_state_shares": {"O": 0.14, "Si": 0.0, "Hf": 0.86, "Zr": 0.0, "Yb": 0.0}, "threshold_shift_V": 0.289, "largest_force_left_eV_per_angstrom": 0.13, "dopants": {"Yb": {"effective_coordination_number": 4.47, "oxygen_bond_angstrom": 2.171, "share_of_its_oxygens_on_Si": 0.4, "share_of_its_oxygens_on_Hf": 0.7}, "Zr": {"effective_coordination_number": 4.74, "oxygen_bond_angstrom": 2.072, "share_of_its_oxygens_on_Si": 0.6, "share_of_its_oxygens_on_Hf": 0.4}}, "Si_O_Si_bridges": 43, "oxygens_on_one_Si": 10, "O_O_bonds": 0}, "structure_from_the_learned_potentials": {"cell_angstrom": [10.5, 10.5, 28.0], "elements": "O O O O Si O O Si O O O Si O O Si O O Si O O O O O O O O O O Si O Si O Si O O Si O Si O O O O Si O Si O O Si O O Si Si Si O O Si O O O O O Si Si O Si Si O Si Si Si O O O O O O O O O O Hf Hf Hf Hf Hf O Hf O O Hf Hf O O O O O O O O Hf O O O Hf Hf O Hf O O Hf Hf O Hf O O Hf O O O O O O Hf O O Hf Hf Hf O O Hf Hf Hf O Hf O O O O O O O O O O O Zr O O Zr O Yb O O Yb", "tags": "01000010101100001000110010110110011101110110101010101000111111100011011021212121222121112212122222112212122111122221211112211211211122221111122111111111111", "positions_angstrom": [[1.927, 1.31, 7.882], [6.43, 6.838, 12.498], [3.949, 4.829, 6.111], [0.362, 1.265, 5.761], [1.901, 1.433, 6.249], [4.692, 8.739, 5.627], [3.428, 3.528, 15.293], [2.369, 4.428, 6.241], [2.389, 8.748, 14.641], [0.579, 6.617, 7.685], [0.642, 6.236, 12.218], [2.562, 3.243, 13.956], [9.398, 4.539, 7.462], [5.057, 4.369, 8.312], [8.849, 8.543, 6.307], [2.846, 0.21, 5.735], [2.074, 7.107, 10.12], [0.757, 1.27, 8.999], [10.086, 7.746, 5.586], [2.122, 8.178, 6.106], [0.378, 0.488, 12.08], [6.385, 4.873, 10.632], [7.41, 8.107, 5.674], [7.438, 3.297, 8.687], [5.087, 2.709, 10.372], [5.612, 6.641, 6.921], [4.446, 8.259, 10.039], [2.472, 9.286, 11.658], [5.364, 5.053, 6.881], [8.308, 1.308, 10.834], [4.121, 2.14, 11.584], [6.166, 9.104, 7.745], [8.04, 3.655, 7.21], [2.834, 1.31, 11.002], [0.181, 5.219, 9.801], [8.732, 8.061, 9.49], [9.86, 1.13, 8.194], [1.735, 0.116, 11.158], [4.945, 1.084, 12.49], [0.273, 2.261, 10.234], [2.357, 2.89, 5.688], [8.299, 9.54, 9.858], [7.277, 6.022, 11.357], [6.804, 4.389, 6.4], [9.785, 1.718, 11.466], [1.598, 4.3, 7.697], [6.998, 10.045, 12.076], [5.981, 8.136, 6.437], [6.888, 8.087, 14.887], [1.528, 5.65, 5.486], [5.794, 10.366, 13.097], [9.491, 1.085, 6.607], [6.023, 3.775, 9.509], [8.904, 10.156, 6.155], [3.611, 9.394, 7.933], [0.962, 7.053, 6.168], [3.526, 3.26, 12.597], [10.106, 7.75, 10.249], [7.65, 6.998, 10.083], [1.116, 10.358, 9.703], [4.607, 6.685, 14.529], [5.748, 7.558, 13.776], [7.276, 0.024, 10.557], [8.875, 8.168, 7.881], [4.966, 9.235, 8.824], [0.256, 5.11, 8.2], [3.416, 7.018, 12.303], [0.629, 6.566, 10.65], [3.306, 9.262, 6.333], [3.159, 7.913, 11.006], [5.817, 10.438, 9.743], [8.444, 2.309, 6.387], [2.755, 6.585, 22.452], [1.758, 1.866, 14.114], [2.751, 1.335, 22.455], [6.301, 5.876, 18.803], [6.253, 9.025, 22.51], [7.774, 3.255, 17.895], [4.5, 1.375, 20.5], [4.934, 3.044, 17.769], [9.754, 5.214, 20.98], [4.503, 2.628, 22.084], [1.004, 7.877, 22.082], [9.591, 4.121, 17.055], [8.002, 7.878, 22.082], [10.08, 2.27, 17.697], [1.122, 6.531, 18.1], [9.726, 0.069, 18.893], [8.002, 1.378, 20.5], [1.003, 2.627, 22.083], [1.018, 0.928, 18.273], [2.754, 9.025, 22.514], [7.63, 8.457, 17.322], [1.005, 4.099, 20.694], [0.999, 1.376, 20.498], [2.754, 3.776, 22.512], [9.752, 6.582, 22.452], [8.0, 6.627, 20.497], [1.659, 4.651, 13.89], [2.912, 8.929, 16.684], [6.251, 6.584, 22.452], [9.753, 3.773, 22.505], [2.235, 6.895, 16.297], [2.756, 10.464, 20.985], [8.947, 7.912, 15.568], [6.253, 1.335, 22.455], [6.253, 5.214, 20.981], [1.396, 10.336, 16.623], [9.731, 5.463, 18.843], [8.151, 6.814, 18.378], [4.369, 1.22, 18.315], [8.003, 9.35, 20.694], [6.253, 10.464, 20.984], [9.754, 9.022, 22.506], [6.254, 3.776, 22.509], [8.188, 1.326, 18.34], [4.501, 6.625, 20.495], [9.998, 7.514, 17.347], [4.876, 8.254, 17.134], [2.494, 2.328, 18.001], [7.999, 5.614, 16.776], [4.503, 4.098, 20.695], [4.503, 7.876, 22.082], [7.768, 0.71, 16.51], [6.268, 0.365, 18.705], [8.004, 2.628, 22.083], [6.292, 9.721, 16.35], [6.304, 4.3, 16.866], [4.503, 9.348, 20.696], [2.591, 7.93, 18.478], [3.036, 4.033, 17.132], [4.4, 6.749, 18.377], [9.755, 10.463, 20.982], [1.007, 9.35, 20.696], [2.754, 5.213, 20.982], [8.003, 4.1, 20.693], [4.588, 5.416, 16.908], [6.585, 3.413, 15.195], [2.838, 5.362, 18.838], [8.519, 5.35, 12.123], [9.674, 9.515, 14.821], [9.754, 1.331, 22.455], [1.002, 6.624, 20.498], [1.037, 4.701, 17.071], [9.419, 3.634, 15.153], [6.432, 0.331, 14.507], [2.656, 6.704, 14.128], [5.019, 8.975, 13.354], [9.74, 6.4, 14.609], [10.005, 4.874, 13.38], [9.475, 2.67, 12.73], [7.949, 2.023, 14.685], [4.412, 0.112, 16.612], [2.801, 0.012, 18.9], [1.033, 10.415, 14.427]]}, "structure_after_r2SCAN": {"cell_angstrom": [10.5, 10.5, 28.0], "elements": "O O O O Si O O Si O O O Si O O Si O O Si O O O O O O O O O O Si O Si O Si O O Si O Si O O O O Si O Si O O Si O O Si Si Si O O Si O O O O O Si Si O Si Si O Si Si Si O O O O O O O O O O Hf Hf Hf Hf Hf O Hf O O Hf Hf O O O O O O O O Hf O O O Hf Hf O Hf O O Hf Hf O Hf O O Hf O O O O O O Hf O O Hf Hf Hf O O Hf Hf Hf O Hf O O O O O O O O O O O Zr O O Zr O Yb O O Yb", "tags": "01000010101100001000110010110110011101110110101010101000111111100011011021212121222121112212122222112212122111122221211112211211211122221111122111111111111", "positions_angstrom": [[1.927, 1.31, 7.882], [6.707, 6.867, 12.35], [3.949, 4.829, 6.111], [0.362, 1.265, 5.761], [1.901, 1.433, 6.249], [4.692, 8.739, 5.627], [3.677, 3.491, 15.049], [2.369, 4.428, 6.241], [2.736, 8.574, 14.557], [0.579, 6.617, 7.685], [0.77, 6.198, 12.157], [2.718, 3.147, 13.788], [9.398, 4.539, 7.462], [5.057, 4.369, 8.312], [8.849, 8.543, 6.307], [2.846, 0.21, 5.735], [2.154, 7.037, 10.043], [0.757, 1.27, 8.999], [10.086, 7.746, 5.586], [2.122, 8.178, 6.106], [0.466, 0.408, 12.007], [6.384, 4.775, 10.673], [7.41, 8.107, 5.674], [7.438, 3.297, 8.687], [5.162, 2.576, 10.28], [5.612, 6.641, 6.921], [4.501, 8.225, 10.01], [2.476, 9.17, 11.616], [5.364, 5.053, 6.881], [8.446, 1.218, 10.632], [4.178, 2.007, 11.459], [6.166, 9.104, 7.745], [8.04, 3.655, 7.21], [2.925, 1.146, 10.848], [0.204, 5.193, 9.794], [8.79, 7.945, 9.468], [9.86, 1.13, 8.194], [1.783, 0.003, 11.048], [4.902, 0.987, 12.499], [0.366, 2.259, 10.239], [2.357, 2.89, 5.688], [8.198, 9.321, 9.957], [7.421, 5.875, 11.268], [6.804, 4.389, 6.4], [9.856, 1.605, 11.39], [1.598, 4.3, 7.697], [7.123, 10.236, 12.096], [5.981, 8.136, 6.437], [7.21, 8.059, 14.742], [1.528, 5.65, 5.486], [5.891, 10.384, 13.113], [9.491, 1.085, 6.607], [6.028, 3.736, 9.49], [8.904, 10.156, 6.155], [3.611, 9.394, 7.933], [0.962, 7.053, 6.168], [3.572, 3.189, 12.376], [10.19, 7.739, 10.226], [7.83, 6.717, 9.92], [1.078, 10.301, 9.628], [4.957, 6.564, 14.376], [6.046, 7.526, 13.663], [7.315, -0.004, 10.512], [8.875, 8.168, 7.881], [4.966, 9.235, 8.824], [0.256, 5.11, 8.2], [3.584, 6.921, 12.209], [0.704, 6.538, 10.603], [3.306, 9.262, 6.333], [3.229, 7.823, 10.955], [5.828, 10.424, 9.753], [8.444, 2.309, 6.387], [3.188, 6.429, 22.187], [1.971, 1.742, 13.984], [3.184, 1.18, 22.19], [6.705, 5.705, 18.578], [6.686, 8.869, 22.245], [8.175, 3.084, 17.66], [4.933, 1.219, 20.235], [5.323, 2.895, 17.498], [10.187, 5.058, 20.715], [4.936, 2.472, 21.819], [1.437, 7.721, 21.817], [9.991, 3.976, 16.865], [8.435, 7.722, 21.817], [10.488, 2.14, 17.517], [1.511, 6.375, 17.898], [10.161, -0.08, 18.654], [8.435, 1.222, 20.234], [1.436, 2.471, 21.818], [1.427, 0.813, 18.045], [3.187, 8.869, 22.249], [8.002, 8.301, 17.16], [1.438, 3.943, 20.429], [1.432, 1.22, 20.233], [3.186, 3.62, 22.247], [10.185, 6.426, 22.187], [8.433, 6.471, 20.232], [1.817, 4.54, 13.75], [3.295, 8.826, 16.552], [6.684, 6.428, 22.187], [10.186, 3.617, 22.24], [2.641, 6.706, 16.166], [3.188, 10.308, 20.72], [9.256, 7.815, 15.412], [6.686, 1.179, 22.19], [6.686, 5.058, 20.716], [1.771, 10.218, 16.412], [10.143, 5.309, 18.618], [8.563, 6.661, 18.158], [4.746, 1.108, 18.092], [8.436, 9.194, 20.429], [6.686, 10.308, 20.72], [10.187, 8.866, 22.24], [6.687, 3.62, 22.244], [8.637, 1.178, 18.08], [4.934, 6.469, 20.23], [10.386, 7.358, 17.146], [5.256, 8.128, 16.948], [2.912, 2.194, 17.795], [8.395, 5.464, 16.585], [4.936, 3.942, 20.43], [4.936, 7.72, 21.817], [8.248, 0.515, 16.283], [6.675, 0.206, 18.4], [8.436, 2.472, 21.818], [6.648, 9.63, 16.267], [6.712, 4.178, 16.676], [4.936, 9.192, 20.43], [2.993, 7.774, 18.29], [3.439, 3.906, 16.925], [4.8, 6.594, 18.137], [10.188, 10.307, 20.718], [1.44, 9.194, 20.431], [3.186, 5.057, 20.717], [8.436, 3.944, 20.428], [4.993, 5.266, 16.684], [6.949, 3.328, 15.003], [3.254, 5.214, 18.611], [8.649, 5.171, 12.027], [10.037, 9.348, 14.613], [10.186, 1.175, 22.19], [1.435, 6.468, 20.233], [1.432, 4.539, 16.892], [9.754, 3.489, 15.001], [6.569, 0.33, 14.506], [2.995, 6.522, 14.065], [5.245, 8.917, 13.304], [9.948, 6.264, 14.494], [10.189, 4.778, 13.257], [9.515, 2.515, 12.662], [8.276, 1.893, 14.502], [4.74, -0.032, 16.446], [3.2, -0.14, 18.652], [1.382, 10.22, 14.244]]}, "run_times": ["melt and quench of 2 cells with the learned potential PET-MAD, 64 runs (155 atoms): 2,494 to 3,785 s each on 4 vCPUs (AMD EPYC, Intel Xeon).", "r²SCAN relaxation in VASP, 128 runs (155 atoms): 905 to 5,719 s each on 16 vCPUs (AMD EPYC, Intel Xeon).", "HSE06 single point in VASP, 4 runs (155 atoms): 1,157 to 1,692 s each on 16 vCPUs (AMD EPYC, Intel Xeon)."]}